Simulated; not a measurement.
{"formula": "Fe2O3", "space_group": "R-3c", "property": "the elastic constants, and the bulk, shear and Young's moduli", "method": {"name": "small strains, starting from the crystal as relaxed in r²SCAN+D4", "program": "our DFT code", "run_in": "r²SCAN+D4", "as_run": ["Our DFT code strained the relaxed crystal, in r²SCAN+D4."], "in_general": "The cell is strained slightly along each independent direction, its atoms are relaxed, and the elastic constants are read from the stresses, in the ground state's own method and magnetic order. The moduli are Hill's means for a dense polycrystal at 0 K. They say how a perfect crystal gives at first, and nothing of when it yields or breaks. Our DFT code, VASP or ABINIT gives the forces and stresses, and our own scripts fit the constants to them. Outside our DFT code they also relax the atoms, and they correct VASP's stress for its cutoff."}, "notes": ["Our DFT code strained the relaxed crystal, in r²SCAN+D4."], "values": {"bulk_modulus_in_GPa": 219, "shear_modulus_in_GPa": 89, "Young's_modulus_in_GPa": 234}, "structure": {"cell": {"a": 4.997, "c": 13.718}, "sites": [["Fe", "12c", 0, 0, 0.1442], ["O", "18e", 0.3075, 0, 0.25]], "relaxed_in": "r²SCAN+D4", "starting_structure": "a measured one from the Crystallography Open Database"}, "notes_on_the_results": {"notes": ["Elastic constants in GPa (atoms relaxed under strains of about 1%, x along a and y in the plane of a and b): C₁₁ = 366, C₁₂ = 181, C₁₃ = 145, C₃₃ = 314, C₄₄ = 82.8, C₁₄ = 14.6.", "A polycrystal, by Hill's mean: bulk modulus 219 GPa, shear modulus 88.6 GPa, Young's modulus 234 GPa, Poisson's ratio 0.32.", "A scan of these strained cells with the program dftd4 found no sharp step in D4."]}, "run_times": {"this_calculation": ["Our DFT code, r²SCAN+D4 relaxation in a fixed cell for the elastic constants, 5 runs (10 atoms, 6×6×6 k-mesh, spin-polarised): from 8 s (1 step) to 42 s (4 steps) on 16 vCPUs, summing to 2.0 min.", "dftd4, D4 dispersion coefficients under strain (10 atoms): 2 s on 4 vCPUs (AMD EPYC).", "Together these used 32 vCPU-minutes."]}}